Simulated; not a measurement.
{"formula": "Tl2TiGe3O9", "space_group": "P6_3/m", "property": "effective masses", "method": {"name": "r²SCAN without spin–orbit coupling or phonons, as the bare bands' conductivity masses, averaged over each edge's carriers at 300 K", "program": "The DFT code and BoltzTraP2 26.3.1", "known_error": "In our tests against HSE06 with spin–orbit coupling, r²SCAN's mean masses were 8% off for the electrons of 12 semiconductors and 13% off for the holes of nine, which were mostly too light."}, "notes": ["A carrier's mass is the harmonic mean over directions.", "The distance to the next band is the least at one k-point, among the states within 0.1 eV of the edge.", "Spin–orbit coupling on its heavy atoms can change the masses markedly.", "The remaining notes are on the crystal's structure and ground state.", "In a wide-gap oxide of Ti, V, Nb, Ta, Mo or W, the gap in r²SCAN is typically 0 to 15% below the measured edge of absorption, by our tests."], "structure": {"cell": {"a": 6.991, "c": 10.364}, "sites": [["Tl", "4f", "1/3", "2/3", 0.0553], ["Ti", "2b", 0, 0, 0], ["Ge", "6h", 0.3669, 0.1221, 0.25], ["O", "6h", 0.476, 0.4108, 0.25], ["O", "12i", 0.0027, 0.7716, 0.6078]], "relaxed_in": "r²SCAN", "starting_structure": "a measured one from the Crystallography Open Database"}, "values": {"electron_mass_mₑ": 1.1, "electron_masses_by_direction_mₑ": {"in the ab plane": 2.1, "along c": 0.6}, "electron_density_of_states_mass_mₑ": 2.5, "effective_density_of_conduction_states_at_300_K_per_cm3": 9.7e+19, "conduction_bottom_at": "M", "distance_to_the_next_conduction_band_eV": 0.08, "hole_mass_mₑ": 1.2, "hole_masses_by_direction_mₑ": {"in the ab plane": 0.94, "along c": 3.1}, "hole_density_of_states_mass_mₑ": 2.8, "effective_density_of_valence_states_at_300_K_per_cm3": 1.2e+20, "valence_top_at": "M", "distance_to_the_next_valence_band_eV": 0.01}, "ground_state": {"method": "r²SCAN", "program": "dft", "energy_above_hull_meV_per_atom": 2, "magnetic_order": "none"}, "run_times": {"this_property": ["r²SCAN single point with band energies, 5 runs (30 atoms, 48 k-points): from 10 s (bands at 24 k-points) to 52 s (bands at 320 k-points) on 16 vCPUs (AMD EPYC), summing to 2.9 min.", "BoltzTraP2, band interpolation and Boltzmann transport (30 atoms, 10 bands, 378 irreducible k-points): 6 s on 4 vCPUs (AMD EPYC).", "Together these used 46 vCPU-minutes."]}}